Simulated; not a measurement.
{"formula": "PbHgBr2", "space_group": "R-3m", "property": "refractive index and optical absorption", "method": {"name": "r²SCAN+rVV10 by independent particles, moved to HSE06's gap, without excitons, local fields, phonons or spin–orbit coupling", "program": "dft", "known_error": "In our tests on 54 crystals with direct gaps over 1.2 eV, it missed the refractive index measured below the gap by 3% on average, while Abbe numbers were about a quarter too high, and absorption near the edge was often only half the measured."}, "notes": ["The onsets share the error of HSE06's gap. In our tests on ten halides of Tl or Pb, HSE06 without spin–orbit coupling missed the measured gap by 0.3 eV on average, either way.", "In our tests on five halides of Tl or Pb, HSE06's gap with the coupling was 0.4 to 1.0 eV narrower than the measured one.", "The remaining notes are on the crystal's structure and ground state.", "Without spin–orbit coupling, the gap in r²SCAN+rVV10 of a compound of Pb, Bi or Po can be far wider than the real one, as it is in PbTe and Bi₂Te₃.", "With spin–orbit coupling a gap in r²SCAN+rVV10 is usually too narrow, so it needn't be nearer the real one than the gap without."], "caution": "Some of these results are doubtful; see the notes after them.", "values": {"refractive_index_at_long_wavelengths": 2.28, "electronic_permittivity": 5.18, "refractive_index_at_589_nm": 2.45, "birefringence_at_long_wavelengths": 0.0, "birefringence_at_589_nm": 0.009, "abbe_number": null, "onset_of_direct_absorption_at_1_per_μm_eV": 2.7, "onset_above_band_gap_eV": 0.5, "onset_of_direct_absorption_at_10_per_μm_eV": 3.35, "direct_absorption_at_589_nm_per_μm": 0, "efficiency_of_an_ideal_solar_cell_0.5_μm_thick_by_direct_absorption_percent": 7.0}, "structure": {"cell": {"a": 4.321, "c": 27.202}, "sites": [["Pb", "3a", 0, 0, 0], ["Hg", "3b", 0, 0, 0.5], ["Br", "6c", 0, 0, 0.27]], "relaxed_in": "r²SCAN+rVV10", "starting_structure": "a calculated one from the Alexandria database"}, "ground_state": {"method": "r²SCAN+rVV10", "program": "dft", "energy_above_hull_meV_per_atom": 132, "magnetic_order": "none"}, "notes_on_the_results": {"notes": ["Every transition is moved up by 0.35 eV, which makes the least direct gap 2.63 eV, as in HSE06. The band gap in HSE06 is 2.20 eV, and without phonons nothing is absorbed between the two.", "The transition across r²SCAN+rVV10's least direct gap, at Γ, is allowed: its Kane energy 2|p|²/m is 1.06 eV, as a mean over polarisations (0.00 across c and 3.2 along c).", "The polarisations' onsets lie close together: their spread, from where one reaches 1 per μm to where all do, is 0.03 eV.", "Up to 10 eV, the mean ε₂, smoothed by 0.1 eV, has peaks of 9.2 at 5.6 eV, 7.8 at 6.7 eV and 3.0 at 9.6 eV.", "The mean index rises by 0.1855 from 656 to 486 nm, for an Abbe number of 7.8, which doesn't count, since the crystal absorbs at or near those wavelengths.", "Sunlight (AM1.5G) offers 10.7 mA/cm² above the band gap of 2.20 eV, of which a film 500 nm thick on a mirror, with no reflection at its front, absorbs 4.1 by direct transitions. With only the radiative loss of a perfect absorber with that gap, a film's efficiency would be 7.0%. With so indirect a gap a real film also absorbs with a phonon's help, as silicon does, and could be far more efficient.", "Spin–orbit coupling, which is left out, narrows the least direct gap by 0.46 eV, and may move the onsets by as much. A solar cell's efficiency could be far from this one.", "The remaining notes are on the crystal's structure and ground state.", "The crystal's strongest bonds, judged by their lengths, formed layers before its relaxation, and now form a three-dimensional network."]}, "run_times": {"this_property": ["HSE06 single point with band energies (4 atoms, 81 k-points, bands at 4 k-points): 20 s on 16 vCPUs (Intel Xeon).", "r²SCAN+rVV10 single point with independent-particle optics (4 atoms, 121 k-points, 50 bands, k·p interpolation between the k-points): 33 s on 4 vCPUs (Intel Xeon).", "r²SCAN+rVV10 single point with independent-particle optics (4 atoms, 121 k-points, 1 k-point for the optics, 10 empty bands): 18 s on 4 vCPUs (Intel Xeon).", "Together these used 8.7 vCPU-minutes."]}}